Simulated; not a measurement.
{"formula": "HfZrO4", "space_group": "P-1", "property": "Seebeck coefficient against doping and temperature", "of": {"carriers": "electrons"}, "method": {"name": "Boltzmann equation at a constant relaxation time, on r²SCAN's bands with spin–orbit coupling", "program": "The DFT code and BoltzTraP2 26.3.1"}, "notes": ["BoltzTraP2 interpolated the bands from 409 k-points that symmetry leaves distinct, and misses further points near the edges by about 1 meV.", "Each mass is that of one parabolic band with as many electrons and the same conductivity or Seebeck coefficient.", "The values without an axis are for grains of all orientations side by side. In so low a symmetry the axes are the conductivity's principal ones, which are found anew at each doping and temperature.", "While one sign of carrier conducts, the coefficient depends on how the relaxation time changes with energy, and not on its length. The second set of values has scattering in proportion to the density of states, which in doped crystals missed measurements by more, nearly always falling short, and sometimes had the wrong sign.", "Doping only moves the Fermi level in the static crystal's bands, which is crude at 10²¹ per cm³. Phonon drag and polarons are left out, and whether the crystal can be so doped or so heated isn't calculated.", "The remaining notes are on the crystal's structure and ground state.", "The gap in r²SCAN is typically 20 to 30% too narrow, by our tests."], "caution": "Some of these results are doubtful; see the notes after them.", "values": {"net_doping_per_cm3": [1e+18, 1e+19, 1e+20, 1e+21], "seebeck_coefficient_microvolt_per_K": {"300 K": [-595, -398, -208, -70], "600 K": [-691, -493, -298, -126], "900 K": [-746, -547, -351, -167]}, "seebeck_coefficient_with_scattering_by_density_of_states_microvolt_per_K": {"300 K": [-541, -344, -159, -34], "600 K": [-631, -433, -239, -76], "900 K": [-684, -486, -290, -111]}, "seebeck_coefficient_by_axis_microvolt_per_K": {"best conducting": {"300 K": [-598, -400, -211, -72], "600 K": [-693, -495, -300, -128], "900 K": [-747, -549, -352, -168]}, "second": {"300 K": [-585, -388, -198, -62], "600 K": [-676, -478, -284, -115], "900 K": [-730, -531, -335, -152]}, "third": {"300 K": [-625, -428, -237, -85], "600 K": [-724, -526, -329, -145], "900 K": [-779, -580, -383, -194]}}, "conductivity_over_relaxation_time_1e18_per_ohm_m_s": {"300 K": [0.016, 0.16, 1.6, 14], "600 K": [0.015, 0.15, 1.4, 13], "900 K": [0.013, 0.13, 1.3, 12]}, "conductivity_over_relaxation_time_by_axis_1e18_per_ohm_m_s": {"best conducting": {"300 K": [0.025, 0.25, 2.4, 22], "600 K": [0.023, 0.23, 2.2, 20], "900 K": [0.02, 0.2, 2.0, 19]}, "second": {"300 K": [0.02, 0.2, 1.9, 14], "600 K": [0.016, 0.16, 1.5, 13], "900 K": [0.013, 0.13, 1.3, 11]}, "third": {"300 K": [0.0044, 0.044, 0.46, 5.6], "600 K": [0.0052, 0.052, 0.52, 5.5], "900 K": [0.0054, 0.054, 0.54, 5.4]}}, "fermi_level_above_the_conduction_band_bottom_eV": {"300 K": [-0.12, -0.06, 0.01, 0.14], "600 K": [-0.29, -0.17, -0.04, 0.12], "900 K": [-0.49, -0.31, -0.12, 0.09]}, "conductivity_mass_in_electron_masses": {"300 K": [1.7, 1.7, 1.8, 2.0], "600 K": [1.9, 1.9, 2.0, 2.2], "900 K": [2.2, 2.2, 2.2, 2.4]}, "seebeck_mass_in_electron_masses": {"300 K": [2.2, 2.2, 2.2, 2.4], "600 K": [2.3, 2.3, 2.3, 2.4], "900 K": [2.4, 2.4, 2.4, 2.4]}, "highest_power_factor_over_relaxation_time_1e10_W_per_m_K2_s": {"300 K": 7.9, "600 K": 21, "900 K": 33}, "doping_at_that_power_factor_per_cm3": {"300 K": 3e+20, "600 K": 8e+20, "900 K": 1e+21}, "seebeck_coefficient_at_that_power_factor_microvolt_per_K": {"300 K": -128, "600 K": -143, "900 K": -167}, "gap_of_these_bands_eV": 4.31}, "structure": {"cell": {"a": 5.134, "b": 5.204, "c": 5.313, "alpha": 89.89, "beta": 80.57, "gamma": 89.85}, "sites": [["Hf", "2i", 0.223, 0.4588, 0.2084], ["Zr", "2i", 0.2246, 0.0427, 0.7095], ["O", "2i", 0.0505, 0.7553, 0.9783], ["O", "2i", 0.052, 0.7404, 0.4781], ["O", "2i", 0.429, 0.1673, 0.3436], ["O", "2i", 0.4319, 0.3343, 0.8448]], "relaxed_in": "r²SCAN", "starting_structure": "an ordered model of a disordered alloy, made by putting other elements into a structure from the Materials Project or the Crystallography Open Database and relaxing it with the learned potential PET-OMat"}, "ground_state": {"method": "r²SCAN", "program": "dft", "energy_above_hull_meV_per_atom": 0, "magnetic_order": "none"}, "notes_on_the_results": {"notes": ["The bands have a gap of 4.31 eV, against a gap of 4.31 eV without spin–orbit coupling.", "Within 0.3 eV of their bottom, the conduction bands have minima at the zone-boundary point k = (0.5, 0, 0) (one valley). Here k is in the reciprocal axes of the conventional cell. Valleys with a barrier of under 15 meV between them count as one.", "The highest power factor is sought among the dopings of 10¹⁷ to 10²¹ per cm³ that give the coefficient the carriers' own sign, and leave the Fermi level within 0.5 eV of the gap. At 900 K it is still rising at one of those limits."], "on_the_method": {"known_error": "In our only tests with gaps over 1 eV in r²SCAN, on three oxides and TiCoSb, whose gaps reach 2.2 eV, it fell short of all 14 measured coefficients, typically by a third."}}, "run_times": {"this_property": ["r²SCAN+SOC single point with band energies, 3 runs (12 atoms, 72 k-points): from 23 s to 35 s (both of those: bands at 152 k-points) on 16 vCPUs (AMD EPYC), summing to 83 s.", "BoltzTraP2, band interpolation and Boltzmann transport (12 atoms, 11 bands, 409 irreducible k-points): 6 s on 4 vCPUs (AMD EPYC).", "BoltzTraP2, band interpolation and search for valleys (12 atoms, 11 bands, 409 irreducible k-points): 3 s on 4 vCPUs (AMD EPYC).", "Together these used 23 vCPU-minutes."]}}